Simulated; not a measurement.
{"formula": "TbMg3", "space_group": "Fm-3m", "property": "Bader charges", "method": {"name": "r²SCAN, with Bader's analysis of the density", "program": "our DFT code", "known_error": "In our tests on ten compounds of lanthanides with 4f in the core, our DFT code's charge on the lanthanide was 0.03 to 0.08 e higher than VASP's, and no other element's differed by more."}, "notes": ["Sites are numbered by element in the order of the structure's list, and are given only where an element's atoms differ by 0.05 e or more.", "A Bader charge is not an oxidation state: in a salt it's usually smaller, and in an alloy it also counts how the atoms share the space.", "Our own script averages the atoms' charges, and gives any maximum of the density on a bond between two like atoms of a non-metal or metalloid to those atoms.", "Electrons between the atoms, as in an electride, count as an atom's unless the density has a maximum there.", "The remaining notes are on the crystal's structure and ground state.", "Tb is calculated as trivalent, with its 4f electrons held in the core, so their moment and levels are left out. Its PAW file is pslibrary's, regenerated with an added f projector that was set by agreement with VASP."], "caution": "The crystal's structure or ground state is in some doubt; see the notes after the results.", "structure": {"cell": {"a": 7.304}, "sites": [["Tb", "4a", 0, 0, 0], ["Mg", "4b", 0.5, 0.5, 0.5], ["Mg", "8c", 0.25, 0.25, 0.25]], "relaxed_in": "r²SCAN", "starting_structure": "a measured one from the Crystallography Open Database"}, "values": {"mean_charges_e": {"Tb": 0.52, "Mg": -0.17}, "charges_of_unlike_sites_e": {"Mg1": 1.14, "Mg2": -0.83}, "mean_basin_volumes_Å3": {"Tb": 27.8, "Mg": 23.2}}, "ground_state": {"method": "r²SCAN", "program": "our DFT code", "energy_above_hull_meV_per_atom": 0, "magnetic_order_without_4f_moments": "none"}, "notes_on_the_results": {"notes": ["The remaining notes are on the crystal's structure and ground state.", "Only estimates put some other structures of this formula higher, so one may still be lower. They rest partly on a stored DFT result in VASP's r²SCAN, shifted by a fit to the scale of our DFT code's r²SCAN, and partly on a structure that a learned potential relaxed, and DFT didn't."]}, "run_times": {"this_property": ["Our DFT code, r²SCAN single point with Bader charges (4 atoms, 13×13×13 k-mesh): 7 s on 4 vCPUs (AMD EPYC)."]}}